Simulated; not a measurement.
{"formula": "Ge4Te3S", "space_group": "P2/c", "property": "effective masses", "method": {"name": "r²SCAN+rVV10 without spin–orbit coupling or phonons, as the bare bands' conductivity masses, averaged over each edge's carriers at 300 K", "program": "The DFT code and BoltzTraP2 26.3.1", "known_error": "In our tests against HSE06 with spin–orbit coupling, r²SCAN's mean masses were 8% off for the electrons of 12 semiconductors and 13% off for the holes of nine, which were mostly too light."}, "notes": ["A carrier's mass is the harmonic mean over directions.", "The distance to the next band is the least at one k-point, among the states within 0.1 eV of the edge.", "Spin–orbit coupling on its heavy atoms can change the masses markedly.", "Coordinates of k are in the reciprocal axes of the conventional cell."], "caution": "The crystal's structure or ground state is in some doubt; see the notes after the results.", "values": {"electron_mass_mₑ": 0.14, "electron_masses_by_direction_mₑ": {"at 14° from [10−1]": 0.059, "at 13° from [101]": 0.36, "along b": 1.1}, "electron_density_of_states_mass_mₑ": 0.54, "effective_density_of_conduction_states_at_300_K_per_cm3": 9.9e+18, "conduction_bottom_at": "Γ", "distance_to_the_next_conduction_band_eV": 0.01, "hole_mass_mₑ": 0.099, "hole_masses_by_direction_mₑ": {"at 10° from the normal to the ab plane": 0.056, "at 10° from a": 0.1, "along b": 0.41}, "hole_density_of_states_mass_mₑ": 0.21, "effective_density_of_valence_states_at_300_K_per_cm3": 2.4e+18, "valence_top_at": "near k = (0.43, 0.01, −0.39)", "distance_to_the_next_valence_band_eV": 0.08}, "structure": {"cell": {"a": 7.114, "b": 8.612, "c": 7.163, "beta": 110.44}, "sites": [["Ge", "4g", 0.2469, 0.1478, 0.4915], ["Ge", "4g", 0.2774, 0.3375, 0.0244], ["Te", "2e", 0, 0.3674, 0.25], ["Te", "2e", 0, 0.8782, 0.25], ["Te", "2f", 0.5, 0.622, 0.25], ["S", "2f", 0.5, 0.1541, 0.25]], "relaxed_in": "r²SCAN+rVV10", "starting_structure": "a calculated one from the Alexandria database"}, "ground_state": {"method": "r²SCAN+rVV10", "program": "dft", "energy_above_hull_meV_per_atom": 79, "magnetic_order": "none"}, "notes_on_the_results": {"notes": ["The remaining notes are on the crystal's structure and ground state.", "In r²SCAN+rVV10, a gap as narrow as this crystal's is often half the real one, or less."]}, "run_times": {"this_property": ["r²SCAN+rVV10 single point with band energies, 7 runs (16 atoms, 60 k-points): from 9 s (bands at 1 k-point) to 40 s (bands at 320 k-points) on 16 vCPUs (AMD EPYC), summing to 3.0 min.", "BoltzTraP2, band interpolation and Boltzmann transport (16 atoms, 9 bands, 799 irreducible k-points): 21 s on 4 vCPUs (AMD EPYC).", "Together these used 50 vCPU-minutes."]}}